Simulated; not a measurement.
{"formula": "SrAs3", "space_group": "C2/m", "property": "phonon spectrum", "method": {"name": "harmonic phonons by finite displacements in r²SCAN+rVV10", "program": "The DFT code for the forces and phonopy 4.13 for the interpolation, with our own scripts for the force constants and sums", "known_error": "In our tests on crystals that r²SCAN makes metals without moments, the entropy at 298 K was typically 2% from the measured one and at worst 13% too low (13 crystals), the highest optical frequency at Γ, without any longitudinal shift, typically 4% and at worst 14% (14), and the zone's boundary wasn't tested."}, "notes": ["The force constants are from frozen waves at 6 distinct wavevectors, on a superlattice that is at least 11 Å across.", "The electrons are smeared by 0.15 eV, which weakens any anomaly that comes from the Fermi surface.", "The sums over the modes are given whether or not the crystal survives to each temperature, and leave out anharmonicity, thermal expansion and the electrons' part.", "The k-points can move a metal's low modes far: in our tests a denser mesh raised one by half in one metal, and made a large imaginary one real in another.", "An instability that the Fermi surface causes between the calculated wavevectors could be missed, as could a weak one to a uniform strain.", "The Debye temperature is that of a Debye spectrum with the same mean frequency, and can lie far from the usual one, which rests on the sound waves.", "The dispersion's lines are in the reciprocal axes of the conventional cell, and run from Γ up to the wave that doubles the primitive cell. A point with * is interpolated, which is least sure for the lowest branches, and can make a real mode imaginary.", "Wavevectors q are in the reciprocal axes of the conventional cell."], "caution": "Some of these results are doubtful; see the notes after them.", "structure": {"cell": {"a": 9.61, "b": 7.674, "c": 5.88, "beta": 112.77}, "sites": [["Sr", "4i", 0.1634, 0, 0.3344], ["As", "4i", 0.4962, 0, 0.7873], ["As", "8j", 0.1387, 0.2324, 0.8059]], "relaxed_in": "r²SCAN+rVV10", "starting_structure": "a calculated one from the Materials Project"}, "values": {"has_imaginary_modes": false, "highest_frequency_cm-1": 251, "optical_frequencies_at_gamma_cm-1": [50, 61, 84, 95, 98, 102, 107, 107, 116, 148, 150, 153, 167, 170, 208, 222, 233, 235, 237, 246, 251], "frequencies_at_zone_boundary_cm-1": {"q = (0, 0, 1/2)": [40, 46, 55, 56, 76, 83, 86, 86, 93, 112, 116, 117, 142, 157, 159, 166, 172, 207, 225, 234, 236, 238, 239, 251], "q = (1/2, 1/2, 0)": [44, 52, 58, 73, 83, 85, 92, 100, 104, 115, 121, 134, 138, 141, 148, 157, 162, 211, 217, 234, 239, 239, 244, 247], "q = (1/2, 1/2, 1/2)": [55, 61, 70, 70, 74, 82, 90, 101, 110, 116, 123, 130, 138, 144, 148, 156, 162, 209, 219, 233, 235, 241, 246, 248], "q = (1, 0, 0)": [57, 68, 75, 79, 83, 84, 87, 102, 105, 119, 123, 128, 134, 141, 141, 149, 154, 218, 221, 230, 236, 238, 238, 248], "q = (1, 0, 1/2)": [61, 69, 73, 74, 84, 87, 92, 96, 109, 110, 130, 131, 134, 139, 145, 152, 153, 218, 221, 233, 236, 240, 242, 245]}, "dispersion_cm-1": {"(ζ, 0, 0)": {"ζ = 0": [0, 0, 0, 50, 61, 84, 95, 98, 102, 107, 107, 117, 148, 150, 153, 167, 170, 208, 222, 233, 235, 237, 246, 251], "ζ = 1/4*": [23, 24, 40, 54, 67, 84, 93, 94, 101, 105, 108, 125, 147, 148, 153, 164, 170, 209, 223, 233, 236, 237, 244, 250], "ζ = 1/2*": [44, 45, 62, 70, 77, 81, 90, 92, 103, 106, 110, 132, 141, 149, 150, 157, 165, 212, 223, 232, 237, 238, 240, 248], "ζ = 3/4*": [55, 63, 69, 76, 80, 83, 93, 97, 104, 114, 118, 131, 133, 144, 148, 150, 158, 216, 223, 231, 237, 238, 238, 248], "ζ = 1": [57, 68, 75, 79, 83, 84, 87, 102, 105, 119, 123, 128, 134, 141, 141, 149, 154, 218, 221, 230, 236, 238, 238, 248]}, "(0, ζ, 0)": {"ζ = 0": [0, 0, 0, 50, 61, 84, 95, 98, 102, 107, 107, 117, 148, 150, 153, 167, 170, 208, 222, 233, 235, 237, 246, 251], "ζ = 1/4*": [18, 27, 44, 59, 63, 86, 88, 102, 104, 107, 112, 121, 145, 151, 152, 164, 166, 209, 219, 235, 235, 238, 246, 251], "ζ = 1/2*": [36, 53, 66, 69, 82, 84, 89, 100, 104, 112, 114, 135, 139, 146, 153, 154, 158, 211, 216, 235, 235, 239, 248, 248], "ζ = 3/4*": [54, 65, 71, 77, 82, 87, 91, 102, 107, 108, 123, 134, 137, 138, 146, 151, 154, 215, 219, 232, 236, 237, 243, 248], "ζ = 1": [57, 68, 75, 79, 83, 84, 87, 102, 105, 119, 123, 128, 134, 141, 141, 149, 154, 218, 221, 230, 236, 238, 238, 248]}, "(0, 0, ζ)": {"ζ = 0": [0, 0, 0, 50, 61, 84, 95, 98, 102, 107, 107, 117, 148, 150, 153, 167, 170, 208, 222, 233, 235, 237, 246, 251], "ζ = 1/8*": [13, 19, 31, 50, 61, 83, 94, 95, 101, 104, 111, 118, 148, 150, 155, 166, 172, 208, 222, 234, 235, 237, 244, 251], "ζ = 1/4*": [24, 36, 49, 58, 59, 80, 91, 92, 95, 108, 113, 119, 145, 156, 156, 164, 173, 207, 223, 234, 235, 238, 242, 251], "ζ = 3/8*": [34, 48, 50, 57, 75, 81, 87, 89, 90, 111, 114, 119, 143, 156, 159, 164, 173, 207, 224, 234, 236, 238, 240, 251], "ζ = 1/2": [40, 46, 55, 56, 76, 83, 86, 86, 93, 112, 116, 117, 142, 157, 159, 166, 172, 207, 225, 234, 236, 238, 239, 251]}}, "density_of_states": {"bin_width_cm-1": 20, "percent_of_modes": [0, 1, 7, 12, 14, 11, 8, 14, 4, 0, 6, 15, 8]}, "mean_frequency_cm-1": 143, "mean_frequency_by_element_cm-1": {"Sr": 108, "As": 155}, "debye_temperature_of_the_mean_frequency_K": 274, "widest_gap_cm-1": 34, "branch_groups": [{"branches": 17, "range_cm-1": [0, 173], "kinetic_energy_percent": {"As": 65, "Sr": 35}}, {"branches": 7, "range_cm-1": [207, 251], "kinetic_energy_percent": {"As": 99}}], "zero_point_energy_meV_per_atom": 26.6, "vibrational_free_energy_meV_per_atom": {"50 K": 26, "100 K": 21, "200 K": -2, "298 K": -36, "600 K": -184, "1000 K": -439}, "vibrational_entropy_J_per_K_mol_atoms": {"50 K": 5.0, "100 K": 14.4, "200 K": 28.5, "298 K": 37.8, "600 K": 54.8, "1000 K": 67.4}, "isochoric_heat_capacity_J_per_K_mol_atoms": {"50 K": 9.3, "100 K": 17.5, "200 K": 22.5, "298 K": 23.8, "600 K": 24.7, "1000 K": 24.8}, "isochoric_specific_heat_at_298_K_J_per_g_K": 0.305, "mean_on_site_force_constant_N_per_m": {"Sr": 67, "As": 127}, "rms_displacement_along_one_axis_at_298_K_Å": {"Sr": 0.108, "As": 0.101}, "rms_displacement_along_one_axis_at_0_K_Å": {"Sr": 0.045, "As": 0.044}, "rms_displacement_by_axis_at_298_K_Å": {"Sr": {"a": 0.095, "b": 0.115, "c": 0.112}, "As": {"a": 0.104, "b": 0.097, "c": 0.104}}}, "ground_state": {"method": "r²SCAN+rVV10", "program": "dft", "energy_above_hull_meV_per_atom": 0, "magnetic_order": "none"}, "notes_on_the_results": {"notes": ["The zone's boundary is listed only where a wave doubles the cell. The softest mode there has 57% of its kinetic energy on Sr and 43% on As. Sr moves furthest.", "It's calculated as a metal, without LO–TO splitting, so if the real crystal has a gap, the top of each band of modes may be too low."]}, "run_times": {"this_property": ["r²SCAN+rVV10 single point, 60 runs: from 17 s (8 atoms, 576 k-points) to 1.8 min (16 atoms, 288 k-points) on 16 vCPUs, summing to 51 min.", "phonopy, phonon spectrum and thermal properties from given force constants (8 atoms): 2 s on 4 vCPUs (AMD EPYC).", "phonopy, phonon density of states from given force constants (8 atoms): 1 s on 4 vCPUs (AMD EPYC).", "phonopy, phonon dispersion from given force constants (8 atoms): 2 s on 4 vCPUs (AMD EPYC).", "Together these used 14 vCPU-hours."]}}